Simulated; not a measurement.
{"formula": "BaBiBS4", "space_group": "C2/m", "property": "point defect", "of": {"defect": "N on S's site", "site": ["S", "8j", 0.1395, 0.2477, 0.5708]}, "method": {"name": "DD-RSH-CAM supercell at one k-point, with the atoms held where r²SCAN left them after a search in PBEsol, and corrected for its size", "program": "VASP 6.6.1, with our DFT code for the band gap and the permittivities, and pydefect 0.10.1 for the correction", "known_error": "Four deep acceptors' levels were 0.4 to 1.2 eV deeper than measured."}, "notes": ["Only the nearest neighbours are listed, so longer bonds may be left out.", "The remaining notes are on the crystal's structure and ground state.", "Without spin–orbit coupling, the gap in r²SCAN of a compound of Pb, Bi or Po can be far wider than the real one, as it is in PbTe and Bi₂Te₃.", "With spin–orbit coupling a gap in r²SCAN is usually too narrow, so it needn't be nearer the real one than the gap without."], "caution": "Some of these results are doubtful; see the notes after them.", "structure": {"cell": {"a": 15.173, "b": 6.269, "c": 7.676, "beta": 101.29}, "sites": [["Ba", "4i", 0.1805, 0, 0.1905], ["Bi", "4i", 0.4515, 0, 0.2419], ["B", "4i", 0.1041, 0, 0.656], ["S", "4i", 0.0348, 0, 0.82], ["S", "4i", 0.3397, 0, 0.9546], ["S", "8j", 0.1395, 0.2477, 0.5708]], "relaxed_in": "r²SCAN", "starting_structure": "a measured one from the Crystallography Open Database"}, "values": {"host_band_gap_eV": 3.26, "stable_charges": [1, 0, -1], "transition_levels": [{"charges": "+1/0", "above_valence_band_eV": 1.21, "below_conduction_band_eV": 2.06}, {"charges": "0/-1", "above_valence_band_eV": 1.24, "below_conduction_band_eV": 2.03}]}, "ground_state": {"method": "r²SCAN", "program": "our DFT code", "energy_above_hull_meV_per_atom": 0, "magnetic_order": "none"}, "notes_on_the_results": {"notes": ["Charges from +1 to −1 were calculated, in a supercell of 56 atoms whose images lie 9.9 Å apart. There, at one mean-value k-point, away from Γ, VASP relaxed twelve defect structures with PBEsol, and then, with r²SCAN, the best at each charge that the defect held. A relaxation stops, often at its first step in the second functional, once it is predicted to gain under 4 meV more in the first or 8 meV in the second, and that gain is counted. One that runs out of steps may have up to 50 meV left. The size correction (after Kumagai and Oba) uses a static permittivity taken as 8 to over 200 by axis. In our DFT code's perturbation theory with r²SCAN a polar vibration is too near zero in frequency to fix the permittivity, and that vibration is taken as real and very soft. Of three sites it is on the one that is lowest at a charge of −1, by 0.12 and 1.99 eV in PBEsol. Its other charges were started only there, and on another site its levels may differ.", "VASP then ran DD-RSH-CAM on three of the defect's structures and on the perfect cell, with the atoms held. Those are the states that were stable in r²SCAN or might become so, and the hybrid hasn't tested any other charge. The valence-band top is the perfect cell's highest level, moved by r²SCAN's step from its k-point to the true top, and the gap of 3.3 eV is DD-RSH-CAM's by our DFT code. These values leave out spin–orbit coupling, which narrows the ground state's gap by 0.31 eV. DD-RSH-CAM's share of exact exchange falls from 100% at short range to 17% at long range, which is the inverse of the crystal's electronic permittivity, and is half way between at 0.4 Å.", "As the Fermi level rises through the gap, the defect's charge goes from +1 to 0, then −1. (+1/0) lies 1.21 eV above the valence-band top and 2.06 eV below the conduction-band bottom. (0/−1) lies 1.24 eV above the valence-band top and 2.03 eV below the conduction-band bottom.", "Counting from the valence-band top, the study from r²SCAN's energies, in HSE06's gap of 2.8 eV, has (+1/−1) at 0.84 eV. That puts (+1/−1) 1.95 eV below HSE06's conduction-band bottom.", "At a charge of −1, it has 1 B at 1.38 Å and 1 Bi at 2.18 Å, where S had 1 B at 1.81 Å and 1 Bi at 2.69 Å, and lies 0.6 Å off the site. At a charge of 0, with one unpaired electron and 69% of the atoms' spin on one N, it has 1 B at 1.40 Å and 1 Bi at 2.28 Å, where S had 1 B at 1.81 Å and 1 Bi at 2.69 Å, and lies 0.8 Å off the site. At a charge of +1, it has 1 B at 1.34 Å and 1 Bi at 2.32 Å, where S had 1 B at 1.81 Å and 1 Bi at 2.69 Å, and lies 1.3 Å off the site.", "The charge 0 is stable by only 0.02 eV, which is within this method's error, so it may not be stable at all."]}, "run_times": {"this_property": ["Our DFT code, r²SCAN DFPT permittivity and Born charges with their ground state (14 atoms, 48 k-points, further k-points of its own for the field's response): 34 s on 16 vCPUs (AMD EPYC).", "Our DFT code, RPA@r²SCAN dielectric matrix at one q-point with its ground state (14 atoms, 3 k-points, 1,493 empty bands, 150 eV screening cutoff): 40 s on 16 vCPUs (AMD EPYC).", "Our DFT code, DD-RSH-CAM single point (14 atoms, 30 k-points): 1.8 min on 16 vCPUs (AMD EPYC).", "Our DFT code, DD-RSH-CAM's screened stand-in single point with band energies (14 atoms, 30 k-points, bands at 5 k-points): 3.0 min on 16 vCPUs (AMD EPYC).", "Our DFT code, r²SCAN single point (14 atoms, 30 k-points): 9 s on 4 vCPUs (AMD EPYC).", "Our DFT code, HSE06 single point with band energies (14 atoms, 30 k-points, bands at 5 k-points): 3.0 min on 16 vCPUs (AMD EPYC).", "Our DFT code, r²SCAN single point with band energies (14 atoms, 64 k-points, bands at 4 k-points): 15 s on 4 vCPUs (AMD EPYC).", "Our DFT code, r²SCAN DFPT Γ-point phonons, permittivity and Born charges with their ground state (14 atoms, 48 k-points, further k-points of its own for the field's response): 59 s on 16 vCPUs (AMD EPYC).", "Our DFT code, r²SCAN DFPT Γ-point phonons with their ground state (14 atoms, 192 k-points): 82 s on 16 vCPUs (AMD EPYC).", "pydefect, finite-size charge corrections, 13 runs: 3 to 7 s each on 4 vCPUs (AMD EPYC), summing to 63 s.", "Its runs, timed or not, include those on the perfect crystal, and the semilocal search for the defect's structures."]}}